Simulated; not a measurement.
{"formula": "BaPtAsO6", "space_group": "P312", "property": "magnetic moments under pressure", "method": {"name": "r²SCAN, from cells of slightly less and more volume with the shape and atoms relaxed, at 0 K", "program": "dft", "known_error": "In our tests of r²SCAN on three strongly magnetic metals, the net moment's fall with pressure was within 12% of the measured one in two of them, but three times too small in YFe₂, and in 29 crystals whose d ln m/d ln V was 1 or more, another meta-GGA found no magnetic order in half, and typically differed by a factor of two in the rest."}, "notes": ["The values leave out spin–orbit coupling.", "The remaining notes are on the crystal's structure and ground state.", "Without a U, r²SCAN can turn an insulating oxide or halide with moments into a metal.", "r²SCAN can give a metal moments that are too large, or that the real one lacks, and can choose the wrong order."], "caution": "Some of these results are doubtful; see the notes after them.", "values": {"log_moment_slope_with_log_volume": 0.04, "hydrostatic_bulk_modulus_GPa": 103}, "structure": {"cell": {"a": 5.089, "c": 5.825}, "sites": [["Ba", "1a", 0, 0, 0], ["Pt", "1d", "1/3", "2/3", 0.5], ["As", "1f", "2/3", "1/3", 0.5], ["O", "6l", 0.3887, 0.0195, 0.6814]], "relaxed_in": "r²SCAN", "starting_structure": "a calculated one from the Alexandria database"}, "ground_state": {"method": "r²SCAN", "program": "dft", "energy_above_hull_meV_per_atom": 75, "magnetic_order": "ferromagnetic", "kind_of_order_is_decided_in_this_method": false}, "notes_on_the_results": {"notes": ["With 2% less and more volume (steps of 0.02 in ln V), and the shape and atoms relaxed, in the same magnetic order, the pressure changes by +2.17 and −1.97 GPa, which is a bulk modulus of 103 GPa. Each 1% of volume changes a by 0.21% and c by 0.59%.", "The integral of the spin density's size, which is 0.12 μB per atom, changes by −0.08% when squeezed and by +0.09% when stretched, so d ln m/d ln V is 0.04. The net moment doesn't change.", "Its elastic constants didn't settle whether the structure is mechanically stable, and these results are for it with its symmetry kept.", "The remaining notes are on the crystal's structure and ground state.", "The magnetic order is undecided, since the lowest states are too close to rank with confidence.", "A distortion to a lower symmetry strains the crystal by up to 1.5% and shifts atoms by up to 0.04 Å, which is averaged out in the structure that is given."]}, "run_times": {"this_property": ["r²SCAN relaxation in a fixed cell, 9 runs (9 atoms, 672 k-points, spin-polarised): from 32 s (3 steps) to 92 s (6 steps) on 16 vCPUs (AMD EPYC), summing to 9.1 min."]}}